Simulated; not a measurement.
{"material": "amorphous Al₀.₉P₀.₁O₁.₆ on GaN", "family": "amorphous insulators on GaN and silicon carbide", "design": {"channel": "GaN", "host": "Al", "guest": "P", "share": 0.1, "nitrogen": 0}, "what": "one periodic stack of amorphous Al₀.₉P₀.₁O₁.₆ and GaN(0001), with two interfaces", "formula": "Al45Ga120H18N120O89P5", "method": "Quenched from the melt with the learned potential PET-MAD, and partly relaxed in r²SCAN with the channel's inner planes held. The barriers use this stack's line-up, HSE06 edges for the channel, and dielectric-dependent PBE0 edges for the vibrating glass. The channel is two mirrored halves, whose backs are capped with hydrogen and face each other across a gap.", "check_against_measurements": {"summary": "Barriers for holes were compared with 18 photoemission values from three groups, mostly of simple oxides on GaN. A change of insulator within one group's values was 0.63 eV off, against 1.03 eV for predicting no change, but among the metal oxides alone it was hardly better than predicting no change. Barriers for electrons failed the same check (1.6 eV off, no better than no change), and oxynitrides, the interface's own dipole and the other properties are unchecked.", "properties": {"barrier for holes": {"bar": "missed, with an error in a change of 0.63 eV, where 0.5 was allowed and predicting no change gives 1.03", "least_change_taken_as_resolved": "0.65 eV"}}, "failed": {"barrier for electrons": "an error in a change of 1.63 eV, against a bar of 0.50 and 1.60 for predicting no change"}}, "known_limit": "Against 12 measured cases on GaN and SiC, ten of this method's conduction edges were within about 0.8 eV, as often high as low. MgO's was about 3 eV too low, and that of an oxide of Al and Ti 1.5 eV too high. So a change in the barrier for electrons between insulators was no better than predicting none.", "caveats": ["By our own rule, a cell is partly crystallised if its cations' strongest Bragg peak is over half a perfect crystal's. Glassy ones have 0.15 to 0.4 of it, and some lie between.", "The hybrid's gaps of these glasses can miss those of real films by about 2 eV either way. Silica's is 9.9 eV against a measured 8.9 (Afanas'ev and Stesmans, 2000), and MgO's barriers on GaN are 2.3 eV for holes and 0.1 for electrons, against a measured 1.2 and 2.8 (Supardan and colleagues, 2019)."], "against_photoemission": "This very pair wasn't compared. In the check's Al₂O₃ on GaN, the insulator's conduction edge over the channel's valence edge is 0.13 eV above the median of 3 series of measurements (whose values span 0.8 eV), and the barrier for holes is within 0.1 eV of the median of 2 series of measurements (whose values span 0.8 eV). This design may miss by another amount.", "quench_ps": 13.8, "partly_crystallised": false, "strongest_bragg_peak_of_the_cations": 0.219, "barriers_ev": {"electrons": 3.173, "holes": 1.254}, "r2scan_gap_at_one_k_point_ev": 1.14, "largest_force_left_ev_angstrom": 0.092, "structure_from_learned_potential": {"lattice_angstrom": [[9.567, 5.524, 0.0], [-9.567, 5.524, 0.0], [0.0, 0.0, 46.657]], "sites_fractional": [["Ga", 0.0036, 0.5007, 0.6001], ["Ga", 0.1706, 0.8323, 0.5983], ["Ga", 0.0028, 0.0026, 0.5986], ["Ga", 0.1649, 0.3348, 0.601], ["Ga", 0.3432, 0.6724, 0.6038], ["Ga", 0.3292, 0.1658, 0.6033], ["Ga", 0.5001, 0.4942, 0.6024], ["Ga", 0.6737, 0.8422, 0.6012], ["Ga", 0.502, 0.0049, 0.6007], ["Ga", 0.6651, 0.3312, 0.6006], ["Ga", 0.8328, 0.6653, 0.6001], ["Ga", 0.8331, 0.1663, 0.6025], ["N", 0.1747, 0.6661, 0.5875], ["N", 0.333, 0.0024, 0.5873], ["N", 0.1662, 0.1699, 0.5866], ["N", 0.3363, 0.5031, 0.5894], ["N", 0.5042, 0.8352, 0.5882], ["N", 0.4963, 0.3299, 0.5874], ["N", 0.6663, 0.6681, 0.5884], ["N", 0.8362, 0.0041, 0.5869], ["N", 0.6707, 0.1672, 0.587], ["N", 0.8364, 0.5018, 0.5878], ["N", 0.0011, 0.8324, 0.5869], ["N", 0.9974, 0.3324, 0.5873], ["Ga", 0.1683, 0.6661, 0.5455], ["Ga", 0.3339, 0.0016, 0.5456], ["Ga", 0.1676, 0.1676, 0.5454], ["Ga", 0.334, 0.5008, 0.5466], ["Ga", 0.5, 0.833, 0.5461], ["Ga", 0.4988, 0.3325, 0.546], ["Ga", 0.666, 0.6667, 0.5461], ["Ga", 0.8333, 0.001, 0.5453], ["Ga", 0.6678, 0.1667, 0.5457], ["Ga", 0.8336, 0.4999, 0.5456], ["Ga", 0.9998, 0.833, 0.5451], ["Ga", 0.9992, 0.3323, 0.5457], ["N", 0.0, 0.5, 0.532], ["N", 0.1667, 0.8333, 0.532], ["N", 0.0, 0.0, 0.532], ["N", 0.1667, 0.3333, 0.532], ["N", 0.3333, 0.6667, 0.532], ["N", 0.3333, 0.1667, 0.532], ["N", 0.5, 0.5, 0.532], ["N", 0.6667, 0.8333, 0.532], ["N", 0.5, 0.0, 0.532], ["N", 0.6667, 0.3333, 0.532], ["N", 0.8333, 0.6667, 0.532], ["N", 0.8333, 0.1667, 0.532], ["Ga", 0.0, 0.5, 0.49], ["Ga", 0.1667, 0.8333, 0.49], ["Ga", 0.0, 0.0, 0.49], ["Ga", 0.1667, 0.3333, 0.49], ["Ga", 0.3333, 0.6667, 0.49], ["Ga", 0.3333, 0.1667, 0.49], ["Ga", 0.5, 0.5, 0.49], ["Ga", 0.6667, 0.8333, 0.49], ["Ga", 0.5, 0.0, 0.49], ["Ga", 0.6667, 0.3333, 0.49], ["Ga", 0.8333, 0.6667, 0.49], ["Ga", 0.8333, 0.1667, 0.49], ["N", 0.1667, 0.6667, 0.4763], ["N", 0.3333, 1.0, 0.4763], ["N", 0.1667, 0.1667, 0.4763], ["N", 0.3333, 0.5, 0.4763], ["N", 0.5, 0.8333, 0.4763], ["N", 0.5, 0.3333, 0.4763], ["N", 0.6667, 0.6667, 0.4763], ["N", 0.8333, 1.0, 0.4763], ["N", 0.6667, 0.1667, 0.4763], ["N", 0.8333, 0.5, 0.4763], ["N", 0.0, 0.8333, 0.4763], ["N", 1.0, 0.3333, 0.4763], ["Ga", 0.1667, 0.6667, 0.4344], ["Ga", 0.3333, 1.0, 0.4344], ["Ga", 0.1667, 0.1667, 0.4344], ["Ga", 0.3333, 0.5, 0.4344], ["Ga", 0.5, 0.8333, 0.4344], ["Ga", 0.5, 0.3333, 0.4344], ["Ga", 0.6667, 0.6667, 0.4344], ["Ga", 0.8333, 1.0, 0.4344], ["Ga", 0.6667, 0.1667, 0.4344], ["Ga", 0.8333, 0.5, 0.4344], ["Ga", 0.0, 0.8333, 0.4344], ["Ga", 1.0, 0.3333, 0.4344], ["N", 0.0, 0.5, 0.4206], ["N", 0.1667, 0.8333, 0.4206], ["N", 0.0, 0.0, 0.4206], ["N", 0.1667, 0.3333, 0.4206], ["N", 0.3333, 0.6667, 0.4206], ["N", 0.3333, 0.1667, 0.4206], ["N", 0.5, 0.5, 0.4206], ["N", 0.6667, 0.8333, 0.4206], ["N", 0.5, 0.0, 0.4206], ["N", 0.6667, 0.3333, 0.4206], ["N", 0.8333, 0.6667, 0.4206], ["N", 0.8333, 0.1667, 0.4206], ["Ga", 0.0, 0.5, 0.3787], ["Ga", 0.1667, 0.8333, 0.3787], ["Ga", 0.0, 0.0, 0.3787], ["Ga", 0.1667, 0.3333, 0.3787], ["Ga", 0.3333, 0.6667, 0.3787], ["Ga", 0.3333, 0.1667, 0.3787], ["Ga", 0.5, 0.5, 0.3787], ["Ga", 0.6667, 0.8333, 0.3787], ["Ga", 0.5, 0.0, 0.3787], ["Ga", 0.6667, 0.3333, 0.3787], ["Ga", 0.8333, 0.6667, 0.3787], ["Ga", 0.8333, 0.1667, 0.3787], ["N", 0.1667, 0.6667, 0.365], ["N", 0.3333, 1.0, 0.365], ["N", 0.1667, 0.1667, 0.365], ["N", 0.3333, 0.5, 0.365], ["N", 0.5, 0.8333, 0.365], ["N", 0.5, 0.3333, 0.365], ["N", 0.6667, 0.6667, 0.365], ["N", 0.8333, 1.0, 0.365], ["N", 0.6667, 0.1667, 0.365], ["N", 0.8333, 0.5, 0.365], ["N", 0.0, 0.8333, 0.365], ["N", 1.0, 0.3333, 0.365], ["H", 0.3333, 1.0, 0.3431], ["H", 0.1667, 0.1667, 0.3431], ["H", 0.3333, 0.5, 0.3431], ["H", 0.5, 0.8333, 0.3431], ["H", 0.6667, 0.6667, 0.3431], ["H", 0.6667, 0.1667, 0.3431], ["H", 0.8333, 0.5, 0.3431], ["H", 0.0, 0.8333, 0.3431], ["H", 1.0, 0.3333, 0.3431], ["Ga", 0.0067, 0.5073, 0.0017], ["Ga", 0.1729, 0.8371, 0.003], ["Ga", 0.9997, 0.0009, 0.9992], ["Ga", 0.1664, 0.3322, 0.0018], ["Ga", 0.3324, 0.6632, 0.0032], ["Ga", 0.3309, 0.1652, 0.0009], ["Ga", 0.4969, 0.5016, 0.0019], ["Ga", 0.6696, 0.8352, 0.9994], ["Ga", 0.5027, 0.0049, 0.0002], ["Ga", 0.6623, 0.3397, 0.9995], ["Ga", 0.8345, 0.6698, 0.0002], ["Ga", 0.8292, 0.1746, 0.9967], ["N", 0.1696, 0.6681, 0.0158], ["N", 0.3388, 0.0025, 0.0159], ["N", 0.1625, 0.1647, 0.014], ["N", 0.331, 0.4982, 0.0162], ["N", 0.5017, 0.8344, 0.0121], ["N", 0.4972, 0.3355, 0.0139], ["N", 0.6662, 0.6679, 0.0139], ["N", 0.8329, 0.0084, 0.012], ["N", 0.6675, 0.1736, 0.0131], ["N", 0.8355, 0.504, 0.0136], ["N", 0.0028, 0.8359, 0.0137], ["N", 0.9977, 0.3333, 0.0124], ["Ga", 0.1668, 0.6666, 0.057], ["Ga", 0.3346, 0.0007, 0.0566], ["Ga", 0.166, 0.1657, 0.0558], ["Ga", 0.3331, 0.4993, 0.057], ["Ga", 0.5009, 0.8342, 0.0554], ["Ga", 0.4998, 0.3332, 0.0558], ["Ga", 0.6667, 0.6669, 0.0558], ["Ga", 0.8338, 0.0022, 0.0547], ["Ga", 0.6674, 0.1679, 0.0552], ["Ga", 0.8333, 0.5006, 0.0556], ["Ga", 0.0003, 0.8339, 0.0557], ["Ga", 0.9989, 0.3324, 0.0553], ["N", 0.0, 0.5, 0.0694], ["N", 0.1667, 0.8333, 0.0694], ["N", 0.0, 0.0, 0.0694], ["N", 0.1667, 0.3333, 0.0694], ["N", 0.3333, 0.6667, 0.0694], ["N", 0.3333, 0.1667, 0.0694], ["N", 0.5, 0.5, 0.0694], ["N", 0.6667, 0.8333, 0.0694], ["N", 0.5, 0.0, 0.0694], ["N", 0.6667, 0.3333, 0.0694], ["N", 0.8333, 0.6667, 0.0694], ["N", 0.8333, 0.1667, 0.0694], ["Ga", 0.0, 0.5, 0.1113], ["Ga", 0.1667, 0.8333, 0.1113], ["Ga", 0.0, 0.0, 0.1113], ["Ga", 0.1667, 0.3333, 0.1113], ["Ga", 0.3333, 0.6667, 0.1113], ["Ga", 0.3333, 0.1667, 0.1113], ["Ga", 0.5, 0.5, 0.1113], ["Ga", 0.6667, 0.8333, 0.1113], ["Ga", 0.5, 0.0, 0.1113], ["Ga", 0.6667, 0.3333, 0.1113], ["Ga", 0.8333, 0.6667, 0.1113], ["Ga", 0.8333, 0.1667, 0.1113], ["N", 0.1667, 0.6667, 0.125], ["N", 0.3333, 1.0, 0.125], ["N", 0.1667, 0.1667, 0.125], ["N", 0.3333, 0.5, 0.125], ["N", 0.5, 0.8333, 0.125], ["N", 0.5, 0.3333, 0.125], ["N", 0.6667, 0.6667, 0.125], ["N", 0.8333, 1.0, 0.125], ["N", 0.6667, 0.1667, 0.125], ["N", 0.8333, 0.5, 0.125], ["N", 0.0, 0.8333, 0.125], ["N", 1.0, 0.3333, 0.125], ["Ga", 0.1667, 0.6667, 0.167], ["Ga", 0.3333, 1.0, 0.167], ["Ga", 0.1667, 0.1667, 0.167], ["Ga", 0.3333, 0.5, 0.167], ["Ga", 0.5, 0.8333, 0.167], ["Ga", 0.5, 0.3333, 0.167], ["Ga", 0.6667, 0.6667, 0.167], ["Ga", 0.8333, 1.0, 0.167], ["Ga", 0.6667, 0.1667, 0.167], ["Ga", 0.8333, 0.5, 0.167], ["Ga", 0.0, 0.8333, 0.167], ["Ga", 1.0, 0.3333, 0.167], ["N", 0.0, 0.5, 0.1807], ["N", 0.1667, 0.8333, 0.1807], ["N", 0.0, 0.0, 0.1807], ["N", 0.1667, 0.3333, 0.1807], ["N", 0.3333, 0.6667, 0.1807], ["N", 0.3333, 0.1667, 0.1807], ["N", 0.5, 0.5, 0.1807], ["N", 0.6667, 0.8333, 0.1807], ["N", 0.5, 0.0, 0.1807], ["N", 0.6667, 0.3333, 0.1807], ["N", 0.8333, 0.6667, 0.1807], ["N", 0.8333, 0.1667, 0.1807], ["Ga", 0.0, 0.5, 0.2227], ["Ga", 0.1667, 0.8333, 0.2227], ["Ga", 0.0, 0.0, 0.2227], ["Ga", 0.1667, 0.3333, 0.2227], ["Ga", 0.3333, 0.6667, 0.2227], ["Ga", 0.3333, 0.1667, 0.2227], ["Ga", 0.5, 0.5, 0.2227], ["Ga", 0.6667, 0.8333, 0.2227], ["Ga", 0.5, 0.0, 0.2227], ["Ga", 0.6667, 0.3333, 0.2227], ["Ga", 0.8333, 0.6667, 0.2227], ["Ga", 0.8333, 0.1667, 0.2227], ["N", 0.1667, 0.6667, 0.2364], ["N", 0.3333, 1.0, 0.2364], ["N", 0.1667, 0.1667, 0.2364], ["N", 0.3333, 0.5, 0.2364], ["N", 0.5, 0.8333, 0.2364], ["N", 0.5, 0.3333, 0.2364], ["N", 0.6667, 0.6667, 0.2364], ["N", 0.8333, 1.0, 0.2364], ["N", 0.6667, 0.1667, 0.2364], ["N", 0.8333, 0.5, 0.2364], ["N", 0.0, 0.8333, 0.2364], ["N", 1.0, 0.3333, 0.2364], ["H", 0.3333, 1.0, 0.2582], ["H", 0.1667, 0.1667, 0.2582], ["H", 0.3333, 0.5, 0.2582], ["H", 0.5, 0.8333, 0.2582], ["H", 0.6667, 0.6667, 0.2582], ["H", 0.6667, 0.1667, 0.2582], ["H", 0.8333, 0.5, 0.2582], ["H", 0.0, 0.8333, 0.2582], ["H", 1.0, 0.3333, 0.2582], ["Al", 0.4638, 0.7455, 0.6787], ["O", 0.3196, 0.3197, 0.687], ["O", 0.9118, 0.7006, 0.8765], ["O", 0.8613, 0.2528, 0.8756], ["O", 0.8833, 0.6429, 0.7897], ["O", 0.3227, 0.4891, 0.9183], ["O", 0.0958, 0.3711, 0.8523], ["O", 0.0215, 0.5257, 0.9616], ["Al", 0.5474, 0.012, 0.8074], ["O", 0.5602, 0.8551, 0.7994], ["Al", 0.2558, 0.4651, 0.8332], ["P", 0.9711, 0.3873, 0.8604], ["O", 0.3636, 0.6363, 0.7639], ["P", 0.832, 0.8351, 0.9485], ["O", 0.5662, 0.6626, 0.6816], ["Al", 0.461, 0.4918, 0.8949], ["O", 0.3983, 0.8271, 0.8721], ["O", 0.8136, 0.8801, 0.7949], ["O", 0.1705, 0.8614, 0.7299], ["O", 0.4433, 0.3287, 0.9123], ["O", 0.4962, 0.9977, 0.6382], ["O", 0.561, 0.6959, 0.896], ["Al", 0.6747, 0.0251, 0.7198], ["Al", 0.9491, 0.5416, 0.7625], ["O", 0.8975, 0.4236, 0.8368], ["Al", 0.1453, 0.0046, 0.7438], ["O", 0.1964, 0.3458, 0.9622], ["P", 0.8033, 0.8356, 0.7262], ["O", 0.1936, 0.4192, 0.7986], ["O", 0.1166, 0.7179, 0.9161], ["Al", 0.2011, 0.684, 0.9445], ["O", 0.3639, 0.7877, 0.924], ["Al", 0.0022, 0.8273, 0.65], ["O", 0.4382, 0.1946, 0.8599], ["O", 0.0665, 0.38, 0.6933], ["O", 0.6469, 0.4622, 0.6893], ["O", 0.1179, 0.1448, 0.7317], ["O", 0.2286, 0.3991, 0.7392], ["O", 0.6466, 0.5334, 0.8992], ["O", 0.3538, 0.6544, 0.7058], ["Al", 0.943, 0.828, 0.7897], ["O", 0.0326, 0.5122, 0.8811], ["O", 0.701, 0.6945, 0.8491], ["O", 0.3402, 0.6947, 0.6464], ["O", 0.2812, 0.1522, 0.6405], ["O", 0.653, 0.3211, 0.6379], ["O", 0.016, 0.4367, 0.745], ["O", 0.1247, 0.9186, 0.7793], ["O", 0.2296, 0.8318, 0.966], ["O", 0.8217, 0.8858, 0.6953], ["Al", 0.3419, 0.0006, 0.9498], ["Al", 0.9622, 0.6044, 0.898], ["O", 0.7812, 0.9727, 0.8549], ["O", 0.7074, 0.8548, 0.6416], ["O", 0.1068, 0.7192, 0.825], ["Al", 0.565, 0.5315, 0.8343], ["O", 0.7206, 0.0996, 0.785], ["O", 0.4747, 0.467, 0.7251], ["Al", 0.382, 0.5634, 0.732], ["O", 0.5822, 0.0873, 0.7409], ["Al", 0.4363, 0.6734, 0.7982], ["Al", 0.6449, 0.111, 0.9326], ["Al", 0.684, 0.3389, 0.6729], ["O", 0.8469, 0.1454, 0.7173], ["O", 0.1248, 0.7811, 0.6372], ["Al", 0.8177, 0.4881, 0.8127], ["Al", 0.6934, 0.5036, 0.7265], ["Al", 0.2777, 0.846, 0.8969], ["O", 0.8034, 0.2184, 0.9555], ["O", 0.1451, 0.3267, 0.6402], ["O", 0.8606, 0.1595, 0.6429], ["O", 0.1104, 0.6634, 0.6914], ["Al", 0.0262, 0.2198, 0.7126], ["Al", 0.8532, 0.4011, 0.9486], ["Al", 0.2881, 0.786, 0.841], ["Al", 0.724, 0.0798, 0.8679], ["O", 0.3037, 0.9025, 0.6844], ["O", 0.3354, 0.149, 0.7361], ["Al", 0.5022, 0.1799, 0.727], ["O", 0.7005, 0.839, 0.9599], ["O", 0.2048, 0.8676, 0.8657], ["Al", 0.5584, 0.2301, 0.8338], ["Al", 0.7369, 0.7065, 0.8875], ["O", 0.3552, 0.8978, 0.8094], ["Al", 0.7133, 0.9413, 0.779], ["O", 0.6253, 0.3352, 0.7439], ["O", 0.8326, 0.687, 0.6417], ["O", 0.0538, 0.856, 0.6858], ["O", 0.8326, 0.8296, 0.9162], ["O", 0.819, 0.393, 0.7828], ["P", 0.3199, 0.4805, 0.9504], ["Al", 0.4777, 0.0164, 0.6728], ["Al", 0.4901, 0.4716, 0.6832], ["O", 0.83, 0.7034, 0.9611], ["Al", 0.5023, 0.8145, 0.8997], ["O", 0.4612, 0.5095, 0.9629], ["O", 0.9363, 0.8882, 0.7449], ["O", 0.641, 0.0009, 0.9037], ["Al", 0.9719, 0.4621, 0.7095], ["O", 0.5435, 0.1729, 0.7975], ["O", 0.9692, 0.8706, 0.8289], ["O", 0.0397, 0.4977, 0.6396], ["O", 0.3251, 0.65, 0.8288], ["O", 0.5147, 0.5746, 0.8035], ["O", 0.8769, 0.5468, 0.7283], ["Al", 0.8736, 0.0122, 0.6602], ["Al", 0.9889, 0.3328, 0.6586], ["Al", 0.0422, 0.795, 0.85], ["O", 0.4065, 0.4658, 0.8567], ["O", 0.5311, 0.5159, 0.6415], ["O", 0.1295, 0.6461, 0.773], ["O", 0.5437, 0.1792, 0.69], ["O", 0.8287, 0.4698, 0.9174], ["O", 0.0316, 0.1353, 0.6792], ["Al", 0.1877, 0.8027, 0.7916], ["O", 0.7068, 0.8944, 0.7411], ["Al", 0.8046, 0.8628, 0.8335], ["O", 0.5135, 0.0291, 0.9601], ["Al", 0.6789, 0.2309, 0.7703], ["P", 0.1611, 0.8222, 0.6988], ["Al", 0.4321, 0.1793, 0.896], ["Al", 0.1671, 0.6589, 0.6543], ["Al", 0.1742, 0.4902, 0.7667], ["O", 0.6899, 0.3882, 0.9611], ["O", 0.8508, 0.3725, 0.6812], ["O", 0.2943, 0.6029, 0.9632], ["Al", 0.6746, 0.684, 0.6519], ["Al", 0.1955, 0.2205, 0.66], ["O", 0.3138, 0.126, 0.964], ["O", 0.9639, 0.967, 0.9599], ["O", 0.6003, 0.2221, 0.9136], ["O", 0.5635, 0.9306, 0.6901], ["Al", 0.635, 0.3984, 0.922], ["O", 0.7218, 0.6795, 0.7309], ["O", 0.6495, 0.4238, 0.8293], ["O", 0.9845, 0.9689, 0.6383], ["O", 0.333, 0.0129, 0.9127], ["Al", 0.2984, 0.2915, 0.7266], ["O", 0.6154, 0.0999, 0.8422]]}, "structure_after_r2scan": {"lattice_angstrom": [[9.567, 5.524, 0.0], [-9.567, 5.524, 0.0], [0.0, 0.0, 46.657]], "sites_fractional": [["Ga", 0.0018, 0.4967, 0.6003], ["Ga", 0.1687, 0.8288, 0.5986], ["Ga", 0.0012, 0.9985, 0.5988], ["Ga", 0.1628, 0.3305, 0.6014], ["Ga", 0.3407, 0.6686, 0.6039], ["Ga", 0.3275, 0.1626, 0.6033], ["Ga", 0.4981, 0.4909, 0.6022], ["Ga", 0.6715, 0.8378, 0.6011], ["Ga", 0.5002, 0.0012, 0.6007], ["Ga", 0.6635, 0.3274, 0.6005], ["Ga", 0.8307, 0.6617, 0.6001], ["Ga", 0.8315, 0.1622, 0.6024], ["N", 0.1728, 0.6627, 0.5875], ["N", 0.3311, 0.9989, 0.5874], ["N", 0.1643, 0.1663, 0.5866], ["N", 0.3339, 0.4995, 0.5894], ["N", 0.5022, 0.8314, 0.5882], ["N", 0.4952, 0.3269, 0.5874], ["N", 0.6649, 0.6647, 0.5881], ["N", 0.8347, 0.0002, 0.5869], ["N", 0.669, 0.1632, 0.5869], ["N", 0.835, 0.4985, 0.5879], ["N", 0.9995, 0.8286, 0.5868], ["N", 0.9959, 0.3289, 0.5873], ["Ga", 0.1682, 0.6658, 0.5457], ["Ga", 0.3336, 0.0012, 0.5458], ["Ga", 0.1672, 0.1673, 0.5456], ["Ga", 0.3335, 0.5004, 0.5468], ["Ga", 0.4998, 0.8326, 0.5462], ["Ga", 0.4986, 0.3321, 0.546], ["Ga", 0.6659, 0.6664, 0.546], ["Ga", 0.8332, 0.0007, 0.5454], ["Ga", 0.6676, 0.1662, 0.5458], ["Ga", 0.8335, 0.4996, 0.5458], ["Ga", 0.9998, 0.8327, 0.5452], ["Ga", 0.9991, 0.3319, 0.5458], ["N", 0.0, 0.5, 0.532], ["N", 0.1667, 0.8333, 0.532], ["N", 0.0, 0.0, 0.532], ["N", 0.1667, 0.3333, 0.532], ["N", 0.3333, 0.6667, 0.532], ["N", 0.3333, 0.1667, 0.532], ["N", 0.5, 0.5, 0.532], ["N", 0.6667, 0.8333, 0.532], ["N", 0.5, 0.0, 0.532], ["N", 0.6667, 0.3333, 0.532], ["N", 0.8333, 0.6667, 0.532], ["N", 0.8333, 0.1667, 0.532], ["Ga", 0.0, 0.5, 0.49], ["Ga", 0.1667, 0.8333, 0.49], ["Ga", 0.0, 0.0, 0.49], ["Ga", 0.1667, 0.3333, 0.49], ["Ga", 0.3333, 0.6667, 0.49], ["Ga", 0.3333, 0.1667, 0.49], ["Ga", 0.5, 0.5, 0.49], ["Ga", 0.6667, 0.8333, 0.49], ["Ga", 0.5, 0.0, 0.49], ["Ga", 0.6667, 0.3333, 0.49], ["Ga", 0.8333, 0.6667, 0.49], ["Ga", 0.8333, 0.1667, 0.49], ["N", 0.1667, 0.6667, 0.4763], ["N", 0.3333, 1.0, 0.4763], ["N", 0.1667, 0.1667, 0.4763], ["N", 0.3333, 0.5, 0.4763], ["N", 0.5, 0.8333, 0.4763], ["N", 0.5, 0.3333, 0.4763], ["N", 0.6667, 0.6667, 0.4763], ["N", 0.8333, 1.0, 0.4763], ["N", 0.6667, 0.1667, 0.4763], ["N", 0.8333, 0.5, 0.4763], ["N", 0.0, 0.8333, 0.4763], ["N", 1.0, 0.3333, 0.4763], ["Ga", 0.1667, 0.6667, 0.4344], ["Ga", 0.3333, 1.0, 0.4344], ["Ga", 0.1667, 0.1667, 0.4344], ["Ga", 0.3333, 0.5, 0.4344], ["Ga", 0.5, 0.8333, 0.4344], ["Ga", 0.5, 0.3333, 0.4344], ["Ga", 0.6667, 0.6667, 0.4344], ["Ga", 0.8333, 1.0, 0.4344], ["Ga", 0.6667, 0.1667, 0.4344], ["Ga", 0.8333, 0.5, 0.4344], ["Ga", 0.0, 0.8333, 0.4344], ["Ga", 1.0, 0.3333, 0.4344], ["N", 0.0, 0.5, 0.4206], ["N", 0.1667, 0.8333, 0.4206], ["N", 0.0, 0.0, 0.4206], ["N", 0.1667, 0.3333, 0.4206], ["N", 0.3333, 0.6667, 0.4206], ["N", 0.3333, 0.1667, 0.4206], ["N", 0.5, 0.5, 0.4206], ["N", 0.6667, 0.8333, 0.4206], ["N", 0.5, 0.0, 0.4206], ["N", 0.6667, 0.3333, 0.4206], ["N", 0.8333, 0.6667, 0.4206], ["N", 0.8333, 0.1667, 0.4206], ["Ga", 0.0, 0.5, 0.3787], ["Ga", 0.1667, 0.8333, 0.3787], ["Ga", 0.0, 0.0, 0.3787], ["Ga", 0.1667, 0.3333, 0.3787], ["Ga", 0.3333, 0.6667, 0.3787], ["Ga", 0.3333, 0.1667, 0.3787], ["Ga", 0.5, 0.5, 0.3787], ["Ga", 0.6667, 0.8333, 0.3787], ["Ga", 0.5, 0.0, 0.3787], ["Ga", 0.6667, 0.3333, 0.3787], ["Ga", 0.8333, 0.6667, 0.3787], ["Ga", 0.8333, 0.1667, 0.3787], ["N", 0.1667, 0.6667, 0.365], ["N", 0.3333, 1.0, 0.365], ["N", 0.1667, 0.1667, 0.365], ["N", 0.3333, 0.5, 0.365], ["N", 0.5, 0.8333, 0.365], ["N", 0.5, 0.3333, 0.365], ["N", 0.6667, 0.6667, 0.365], ["N", 0.8333, 1.0, 0.365], ["N", 0.6667, 0.1667, 0.365], ["N", 0.8333, 0.5, 0.365], ["N", 0.0, 0.8333, 0.365], ["N", 1.0, 0.3333, 0.365], ["H", 0.3333, 1.0, 0.3431], ["H", 0.1667, 0.1667, 0.3431], ["H", 0.3333, 0.5, 0.3431], ["H", 0.5, 0.8333, 0.3431], ["H", 0.6667, 0.6667, 0.3431], ["H", 0.6667, 0.1667, 0.3431], ["H", 0.8333, 0.5, 0.3431], ["H", 0.0, 0.8333, 0.3431], ["H", 1.0, 0.3333, 0.3431], ["Ga", 0.0066, 0.5079, 0.0013], ["Ga", 0.1728, 0.8376, 0.0027], ["Ga", 0.9994, 0.0012, 0.9988], ["Ga", 0.1666, 0.3328, 0.0017], ["Ga", 0.3324, 0.6639, 0.0028], ["Ga", 0.3309, 0.1659, 0.0006], ["Ga", 0.4973, 0.5027, 0.0015], ["Ga", 0.6698, 0.8357, 0.9993], ["Ga", 0.5029, 0.0057, 0.9998], ["Ga", 0.6622, 0.3402, 0.9993], ["Ga", 0.8343, 0.6702, 0.9997], ["Ga", 0.8292, 0.1752, 0.9963], ["N", 0.1698, 0.6687, 0.0156], ["N", 0.339, 0.003, 0.0157], ["N", 0.1624, 0.165, 0.0139], ["N", 0.3314, 0.4993, 0.0161], ["N", 0.5019, 0.835, 0.0121], ["N", 0.4972, 0.3365, 0.0138], ["N", 0.6665, 0.6685, 0.0138], ["N", 0.8331, 0.0089, 0.012], ["N", 0.6676, 0.1742, 0.013], ["N", 0.8357, 0.5048, 0.0135], ["N", 0.0027, 0.8363, 0.0135], ["N", 0.998, 0.3341, 0.0124], ["Ga", 0.1668, 0.6668, 0.0568], ["Ga", 0.3347, 0.0007, 0.0564], ["Ga", 0.1658, 0.1657, 0.0556], ["Ga", 0.3332, 0.4995, 0.0569], ["Ga", 0.5009, 0.8343, 0.0552], ["Ga", 0.4997, 0.3334, 0.0556], ["Ga", 0.6668, 0.6669, 0.0556], ["Ga", 0.8337, 0.0024, 0.0546], ["Ga", 0.6673, 0.168, 0.0551], ["Ga", 0.8334, 0.5009, 0.0554], ["Ga", 0.0002, 0.8339, 0.0555], ["Ga", 0.9988, 0.3324, 0.0551], ["N", 0.0, 0.5, 0.0694], ["N", 0.1667, 0.8333, 0.0694], ["N", 0.0, 0.0, 0.0694], ["N", 0.1667, 0.3333, 0.0694], ["N", 0.3333, 0.6667, 0.0694], ["N", 0.3333, 0.1667, 0.0694], ["N", 0.5, 0.5, 0.0694], ["N", 0.6667, 0.8333, 0.0694], ["N", 0.5, 0.0, 0.0694], ["N", 0.6667, 0.3333, 0.0694], ["N", 0.8333, 0.6667, 0.0694], ["N", 0.8333, 0.1667, 0.0694], ["Ga", 0.0, 0.5, 0.1113], ["Ga", 0.1667, 0.8333, 0.1113], ["Ga", 0.0, 0.0, 0.1113], ["Ga", 0.1667, 0.3333, 0.1113], ["Ga", 0.3333, 0.6667, 0.1113], ["Ga", 0.3333, 0.1667, 0.1113], ["Ga", 0.5, 0.5, 0.1113], ["Ga", 0.6667, 0.8333, 0.1113], ["Ga", 0.5, 0.0, 0.1113], ["Ga", 0.6667, 0.3333, 0.1113], ["Ga", 0.8333, 0.6667, 0.1113], ["Ga", 0.8333, 0.1667, 0.1113], ["N", 0.1667, 0.6667, 0.125], ["N", 0.3333, 1.0, 0.125], ["N", 0.1667, 0.1667, 0.125], ["N", 0.3333, 0.5, 0.125], ["N", 0.5, 0.8333, 0.125], ["N", 0.5, 0.3333, 0.125], ["N", 0.6667, 0.6667, 0.125], ["N", 0.8333, 1.0, 0.125], ["N", 0.6667, 0.1667, 0.125], ["N", 0.8333, 0.5, 0.125], ["N", 0.0, 0.8333, 0.125], ["N", 1.0, 0.3333, 0.125], ["Ga", 0.1667, 0.6667, 0.167], ["Ga", 0.3333, 1.0, 0.167], ["Ga", 0.1667, 0.1667, 0.167], ["Ga", 0.3333, 0.5, 0.167], ["Ga", 0.5, 0.8333, 0.167], ["Ga", 0.5, 0.3333, 0.167], ["Ga", 0.6667, 0.6667, 0.167], ["Ga", 0.8333, 1.0, 0.167], ["Ga", 0.6667, 0.1667, 0.167], ["Ga", 0.8333, 0.5, 0.167], ["Ga", 0.0, 0.8333, 0.167], ["Ga", 1.0, 0.3333, 0.167], ["N", 0.0, 0.5, 0.1807], ["N", 0.1667, 0.8333, 0.1807], ["N", 0.0, 0.0, 0.1807], ["N", 0.1667, 0.3333, 0.1807], ["N", 0.3333, 0.6667, 0.1807], ["N", 0.3333, 0.1667, 0.1807], ["N", 0.5, 0.5, 0.1807], ["N", 0.6667, 0.8333, 0.1807], ["N", 0.5, 0.0, 0.1807], ["N", 0.6667, 0.3333, 0.1807], ["N", 0.8333, 0.6667, 0.1807], ["N", 0.8333, 0.1667, 0.1807], ["Ga", 0.0, 0.5, 0.2227], ["Ga", 0.1667, 0.8333, 0.2227], ["Ga", 0.0, 0.0, 0.2227], ["Ga", 0.1667, 0.3333, 0.2227], ["Ga", 0.3333, 0.6667, 0.2227], ["Ga", 0.3333, 0.1667, 0.2227], ["Ga", 0.5, 0.5, 0.2227], ["Ga", 0.6667, 0.8333, 0.2227], ["Ga", 0.5, 0.0, 0.2227], ["Ga", 0.6667, 0.3333, 0.2227], ["Ga", 0.8333, 0.6667, 0.2227], ["Ga", 0.8333, 0.1667, 0.2227], ["N", 0.1667, 0.6667, 0.2364], ["N", 0.3333, 1.0, 0.2364], ["N", 0.1667, 0.1667, 0.2364], ["N", 0.3333, 0.5, 0.2364], ["N", 0.5, 0.8333, 0.2364], ["N", 0.5, 0.3333, 0.2364], ["N", 0.6667, 0.6667, 0.2364], ["N", 0.8333, 1.0, 0.2364], ["N", 0.6667, 0.1667, 0.2364], ["N", 0.8333, 0.5, 0.2364], ["N", 0.0, 0.8333, 0.2364], ["N", 1.0, 0.3333, 0.2364], ["H", 0.3333, 1.0, 0.2582], ["H", 0.1667, 0.1667, 0.2582], ["H", 0.3333, 0.5, 0.2582], ["H", 0.5, 0.8333, 0.2582], ["H", 0.6667, 0.6667, 0.2582], ["H", 0.6667, 0.1667, 0.2582], ["H", 0.8333, 0.5, 0.2582], ["H", 0.0, 0.8333, 0.2582], ["H", 1.0, 0.3333, 0.2582], ["Al", 0.4556, 0.7335, 0.6792], ["O", 0.3147, 0.313, 0.6874], ["O", 0.9082, 0.6996, 0.8767], ["O", 0.8564, 0.251, 0.876], ["O", 0.8781, 0.6357, 0.7897], ["O", 0.3197, 0.4884, 0.9184], ["O", 0.0906, 0.3654, 0.8527], ["O", 0.02, 0.5261, 0.9614], ["Al", 0.5427, 0.0063, 0.8073], ["O", 0.5589, 0.8507, 0.8006], ["Al", 0.2515, 0.4603, 0.8339], ["P", 0.9671, 0.384, 0.8604], ["O", 0.3629, 0.6372, 0.7646], ["P", 0.8308, 0.836, 0.9483], ["O", 0.561, 0.6541, 0.6814], ["Al", 0.4593, 0.4919, 0.8951], ["O", 0.3968, 0.8277, 0.8719], ["O", 0.8088, 0.8732, 0.7945], ["O", 0.1656, 0.8542, 0.7301], ["O", 0.4413, 0.3284, 0.9123], ["O", 0.4879, 0.9875, 0.638], ["O", 0.5575, 0.6949, 0.896], ["Al", 0.6621, 0.0108, 0.7199], ["Al", 0.9432, 0.5308, 0.7626], ["O", 0.8943, 0.4173, 0.8362], ["Al", 0.1384, 0.9983, 0.7439], ["O", 0.1965, 0.3468, 0.9623], ["P", 0.7982, 0.8274, 0.7258], ["O", 0.192, 0.4159, 0.7993], ["O", 0.114, 0.7162, 0.9158], ["Al", 0.1997, 0.685, 0.9441], ["O", 0.3622, 0.7877, 0.9238], ["Al", 0.997, 0.8191, 0.6503], ["O", 0.4335, 0.1898, 0.8599], ["O", 0.0597, 0.3664, 0.6939], ["O", 0.6421, 0.4528, 0.6889], ["O", 0.1102, 0.1401, 0.7321], ["O", 0.2328, 0.398, 0.7412], ["O", 0.6455, 0.5344, 0.8998], ["O", 0.3481, 0.642, 0.7063], ["Al", 0.9378, 0.8205, 0.7901], ["O", 0.0295, 0.5119, 0.8803], ["O", 0.6968, 0.6908, 0.8491], ["O", 0.3348, 0.6867, 0.6465], ["O", 0.277, 0.1471, 0.6403], ["O", 0.6529, 0.3109, 0.6376], ["O", 0.0103, 0.4247, 0.7456], ["O", 0.118, 0.9106, 0.7791], ["O", 0.2279, 0.8326, 0.9657], ["O", 0.8152, 0.8759, 0.6947], ["Al", 0.3408, 0.0012, 0.9495], ["Al", 0.9598, 0.6033, 0.8977], ["O", 0.7767, 0.9695, 0.8546], ["O", 0.7044, 0.8476, 0.6413], ["O", 0.103, 0.7159, 0.825], ["Al", 0.561, 0.5271, 0.8346], ["O", 0.7128, 0.092, 0.7838], ["O", 0.4741, 0.4613, 0.7252], ["Al", 0.3837, 0.5604, 0.7335], ["O", 0.5687, 0.0729, 0.7405], ["Al", 0.4325, 0.6694, 0.7992], ["Al", 0.6433, 0.1105, 0.9322], ["Al", 0.6792, 0.329, 0.6728], ["O", 0.8336, 0.1305, 0.7155], ["O", 0.1187, 0.7725, 0.6371], ["Al", 0.8116, 0.4811, 0.8126], ["Al", 0.6864, 0.4931, 0.7264], ["Al", 0.2753, 0.8454, 0.8965], ["O", 0.802, 0.2185, 0.9554], ["O", 0.1402, 0.3184, 0.6403], ["O", 0.8575, 0.1519, 0.6427], ["O", 0.106, 0.6549, 0.6916], ["Al", 0.0125, 0.2026, 0.712], ["Al", 0.8518, 0.4012, 0.9483], ["Al", 0.2836, 0.7819, 0.841], ["Al", 0.7214, 0.0781, 0.8677], ["O", 0.296, 0.8945, 0.6841], ["O", 0.3271, 0.1409, 0.7355], ["Al", 0.4927, 0.1683, 0.7264], ["O", 0.6995, 0.8399, 0.9598], ["O", 0.2004, 0.8643, 0.8655], ["Al", 0.5525, 0.2245, 0.8337], ["Al", 0.7339, 0.7064, 0.8875], ["O", 0.3508, 0.8904, 0.8088], ["Al", 0.7081, 0.9343, 0.779], ["O", 0.6178, 0.323, 0.7432], ["O", 0.8277, 0.6798, 0.6415], ["O", 0.0464, 0.8449, 0.6861], ["O", 0.8304, 0.8312, 0.916], ["O", 0.8094, 0.3847, 0.7827], ["P", 0.319, 0.4818, 0.9504], ["Al", 0.4707, 0.0058, 0.6727], ["Al", 0.4856, 0.464, 0.6839], ["O", 0.8292, 0.704, 0.9607], ["Al", 0.4998, 0.8142, 0.8993], ["O", 0.4613, 0.5124, 0.9626], ["O", 0.932, 0.8838, 0.7441], ["O", 0.6388, 0.0004, 0.9035], ["Al", 0.9647, 0.4485, 0.7102], ["O", 0.5365, 0.1662, 0.7974], ["O", 0.9638, 0.866, 0.8289], ["O", 0.037, 0.4903, 0.6396], ["O", 0.3206, 0.6453, 0.8297], ["O", 0.511, 0.5702, 0.8038], ["O", 0.8697, 0.5332, 0.7283], ["Al", 0.868, 0.0028, 0.6602], ["Al", 0.9828, 0.3249, 0.6591], ["Al", 0.038, 0.7919, 0.8499], ["O", 0.4033, 0.4627, 0.8571], ["O", 0.5284, 0.5101, 0.641], ["O", 0.1231, 0.6376, 0.7729], ["O", 0.538, 0.1695, 0.6895], ["O", 0.8269, 0.4676, 0.917], ["O", 0.0266, 0.1238, 0.679], ["Al", 0.1823, 0.7951, 0.7914], ["O", 0.699, 0.8831, 0.7409], ["Al", 0.7993, 0.8587, 0.8333], ["O", 0.5122, 0.0294, 0.9598], ["Al", 0.6697, 0.223, 0.7699], ["P", 0.155, 0.8131, 0.6992], ["Al", 0.4288, 0.1785, 0.896], ["Al", 0.1618, 0.6515, 0.6547], ["Al", 0.1716, 0.4844, 0.7673], ["O", 0.6895, 0.3891, 0.9611], ["O", 0.8474, 0.3641, 0.6809], ["O", 0.2926, 0.6037, 0.9631], ["Al", 0.6702, 0.677, 0.6521], ["Al", 0.1915, 0.2137, 0.6604], ["O", 0.314, 0.1274, 0.9638], ["O", 0.9629, 0.9678, 0.9597], ["O", 0.5971, 0.2211, 0.9137], ["O", 0.5536, 0.9179, 0.6898], ["Al", 0.6333, 0.3979, 0.9217], ["O", 0.72, 0.6713, 0.7301], ["O", 0.6443, 0.4186, 0.8295], ["O", 0.9799, 0.9602, 0.6381], ["O", 0.33, 0.0119, 0.9126], ["Al", 0.2925, 0.2867, 0.7273], ["O", 0.6126, 0.0972, 0.842]]}, "definitions": "The barrier for holes is the channel's valence edge less the insulator's, and that for electrons is the insulator's conduction edge less the channel's. By our own rule, the glass's valence edge passes over one filled level for every 20 anions, which in oxides usually puts it 0.2 to 0.7 eV under the highest, and with nitrogen can put it further. Its conduction edge passes over up to as many empty levels that are spread over fewer than ten atoms.", "run_times": ["r²SCAN and HSE06 on the channel's crystal (4 atoms): 11 s on 16 vCPUs (Intel Xeon).", "melt, quench and vibrations of the glass with PET-MAD, 6 runs (125 atoms): 2,635 to 2,903 s each on 4 vCPUs (AMD EPYC).", "r²SCAN relaxation of the glass in the DFT code, 6 runs (125 atoms): 137 to 441 s each on 16 vCPUs (AMD EPYC, Intel Xeon).", "levels of the glass in the DFT code, once with HSE06 and twice with dielectric-dependent PBE0, 6 runs (125 atoms): 183 to 365 s each on 16 vCPUs (AMD EPYC, Intel Xeon).", "melt and quench of the insulator on the channel with PET-MAD, 10 runs (307 atoms): 667 to 1,964 s each on 16 vCPUs (AMD EPYC, Intel Xeon).", "r²SCAN relaxation of the stack in the DFT code, 10 runs (397 atoms): 313 to 901 s each on 16 vCPUs (AMD EPYC, Intel Xeon)."]}